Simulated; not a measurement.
{"formula": "Ca2Cu7Al12", "space_group": "P-3", "property": "orbital make-up of the electronic states", "method": {"name": "r²SCAN, with Löwdin's projections of the states", "program": "our DFT code", "known_error": "In our tests on 61 crystals, our DFT code and VASP agreed within 0.05 eV on a centre and 1 point on a share nine times in ten, but another choice of orbitals often changes a share by 10 to 60% of itself, and typically moves a centre by 0.1 eV, or by 0.3 for an early metal's d and 0.7 for a metal's p."}, "notes": ["Our DFT code projects the states on free atoms' orbitals, made orthogonal by Löwdin's method, and our own script averages over energy, so counts and shares are approximate.", "A shell's centre is the mean energy of the middle 80% of its filled states, over all its element's atoms, and its marks are the means around their 10% and 90% points. Its count includes its share of the bonds, so a formally empty shell has one too.", "Energies are from the Fermi level, and states are counted down to −12 eV, or −17 for Al 3p. A shell may have gaps between its marks, so its centre is a mean and needn't be a level. Weight in a distant band can pull a mark far out, and the centre too.", "Densities of states are of both spins, and are converged to about 5%, except beside narrow peaks and in dips. Those at the Fermi level are averaged over about 0.1 eV, so beside a steep edge they take in its tail.", "The rest of the states lies in shells that aren't named, such as most elements' outer s, or in no orbital, as between the atoms. Most metals' empty p shells aren't projected on, so their neighbours' counts and shares take in part of that weight.", "The empty d shell of Ca is projected on for the shares, and not for the counts.", "The d shell of Ca is wide enough to take in part of the neighbours' states, so its weight at the Fermi level can be too high."], "values": {"filled_shells": {"Cu 3d": {"electrons_per_atom": 9.7, "centre_eV": -3.94, "lower_mark_eV": -4.7, "upper_mark_eV": -3.1}, "Al 3p": {"electrons_per_atom": 2.4, "centre_eV": -3.57, "lower_mark_eV": -7.7, "upper_mark_eV": -0.6}}, "states_at_the_fermi_level_per_eV_per_atom": 0.3, "mean_states_per_eV_per_atom_in_ranges_from_the_fermi_level": {"−1.5 to 0 eV": 0.36, "−0.3 to 0 eV": 0.32, "0 to 0.3 eV": 0.29, "0 to 1.5 eV": 0.28}, "shares_at_the_fermi_level_percent": {"Al 3p": 58, "Ca 3d": 9, "Cu 3d": 8, "the rest": 25}, "states_at_the_fermi_level_per_eV_per_atom_of_its_element": {"Ca 3d": 0.27, "Cu 3d": 0.069, "Al 3p": 0.3}}, "structure": {"cell": {"a": 10.001, "c": 3.929}, "sites": [["Ca", "2d", "1/3", "2/3", 0.2417], ["Cu", "1a", 0, 0, 0], ["Cu", "6g", 0.1199, 0.4089, 0.7441], ["Al", "6g", 0.0488, 0.6165, 0.7479], ["Al", "6g", 0.1157, 0.8503, 0.2428]], "relaxed_in": "r²SCAN", "starting_structure": "a calculated one from the Alexandria database"}, "ground_state": {"method": "r²SCAN", "program": "our DFT code", "energy_above_hull_meV_per_atom": 62, "magnetic_order": "none"}, "notes_on_the_results": {"notes": ["Within 1.5 eV of the Fermi level the density of states, per eV and atom and averaged over about 0.1 eV, is highest (0.42) at −1.25 eV. Within 1.5 eV of the Fermi level it is lowest (0.22) at +0.95 eV."]}, "run_times": {"this_property": ["Our DFT code, r²SCAN single point with density of states, 2 runs (21 atoms, 144 k-points, 1,088-point k-mesh for the density of states): 41 to 44 s each on 16 vCPUs (AMD EPYC).", "Of these, the runs added for the analysis of the shells (methods run: r²SCAN) used 12 vCPU-minutes.", "Of these, the runs added for the analysis of the Fermi level (methods run: r²SCAN) used 11 vCPU-minutes.", "A calculation may also rest on runs that weren't added for it."]}}